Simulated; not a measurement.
{"formula": "Ti3AlC4", "space_group": "Pm-3m", "property": "core-level shift in X-ray photoemission", "of": {"line": "Ti 2p", "reference": "titanium, in space group 194"}, "method": {"name": "r²SCAN without spin–orbit coupling, with a core electron lifted to the Fermi level on one atom in a supercell of 64 atoms, and the valence electrons relaxed (ΔSCF). Our own script subtracts the reference crystal's result", "program": "VASP 6.6.1", "known_error": "In our tests on 43 lines of metals it missed the measured shifts by 0.3 eV on average, and Pd's and Pt's in intermetallics were about 0.6 too high."}, "notes": ["A positive shift is a higher binding energy than the reference's. The initial-state part is from the level's depth in the ground state, and the screening part is positive where the hole is screened less well than in the reference. Satellites, vibrations and surfaces are left out.", "The level's depth is from the crystal's own cell, and the screening part from two runs of the supercell with the same settings, with the hole and without. There the hole's atom is a species of its own, and the others may have softer PAW files.", "The reference was calculated at its measured structure."], "values": {"binding_energy_from_the_fermi_level_eV": 453.76, "binding_energy_shift_eV": -0.04, "initial_state_part_eV": -0.69, "screening_part_eV": 0.65, "counted_from": "the Fermi level", "reference_counted_from": "the Fermi level"}, "structure": {"cell": {"a": 4.314}, "sites": [["Ti", "3c", 0, 0.5, 0.5], ["Al", "1a", 0, 0, 0], ["C", "1b", 0.5, 0.5, 0.5], ["C", "3d", 0.5, 0, 0]], "relaxed_in": "r²SCAN", "starting_structure": "an ordered model of a disordered alloy, made by putting other elements into a structure from the Materials Project or the Crystallography Open Database and relaxing it with the learned potential PET-OMat"}, "ground_state": {"method": "r²SCAN", "program": "our DFT code", "energy_above_hull_meV_per_atom": 233, "magnetic_order": "none"}, "run_times": {"this_property": ["VASP, r²SCAN ground state with its core levels, 2 runs: 27 s (8 atoms, 1,024 k-points) and 37 s (2 atoms, 6,776 k-points) on 16 vCPUs (AMD EPYC).", "VASP, r²SCAN ΔSCF core-level binding energy from a ground state and a core-hole run, 2 runs: 8.3 min (36 atoms, 4×4×4 k-mesh) and 14 min (64 atoms, 54 k-points) on 16 vCPUs (AMD EPYC).", "Together these used 6.2 vCPU-hours.", "Its runs, timed or not, include those on its reference."]}}